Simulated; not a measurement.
{"material": "P4/mmm NbIr(110) on Fm-3m Cu(100)", "family": "joints between two conductors", "design": {"substrate": "Cu", "film": "NbIr", "fit": 1}, "method": "One abrupt interface between two stoichiometric slabs in vacuum, at 0 K, with the film strained to the substrate. Indices are on the axes of each space group's standard setting. Each crystal was relaxed beforehand in r²SCAN+rVV10 in VASP. The learned potential PET-MAD ranked its faces and endings, and with D3 chose the arrangement, and but for magnetic metals and some other magnets set the film's thinning and inner displacements and each slab's far face, which DFT holds as they are. r²SCAN+rVV10 in our DFT code (PAW, 480 eV, dipole correction) relaxed up to 6 Å on each side of the interface, and the same atoms of each slab alone, for up to three pairs of endings. The values are those of the pair with the highest work of separation less the cost of its two cuts, which is the potential's less what the bare slabs gain in DFT.", "check_against_measurements": {"summary": "The works were compared with published values for 30 pairs. The 6 pairs of solid elements, whose values rest on estimated surface energies, were 0.27 J/m² off (root mean square), but the 24 of a metal on a carbide, nitride or boride, mostly measured as liquid drops and then raised by 28% (the median by which the solid metals' calculated surface energies exceed their liquids' measured surface tensions), were 1.3 J/m² too high on average, and their differences hardly beat predicting none (1.15 against 1.26 J/m²). The work functions of 41 faces, nearly all of elements, were 0.31 eV off, and 0.11 eV too low on average. Works between other compounds, and the distance, are unchecked. About a fifth of the library was added after this comparison: most of its magnets, ordered alloys and semimetals, every crystal of over 24 atoms, and those with Pr, Nd or a noble gas.", "properties": {"work of separation": {"bar": "missed, with an error in a change of 1.18 J/m², against a bar of 0.45 and 1.44 for predicting no change", "least_change_taken_as_resolved": "1.45 J/m²"}, "contact potential": {"bar": "missed, with an error in a change of 0.41 eV, against a bar of 0.30 and 0.82 for predicting no change", "least_change_taken_as_resolved": "0.45 eV"}}}, "warnings": ["Nothing tests how far the two crystals would react in time, or whether this interface could be grown. Other faces, endings or oxygen contents can give very different values."], "substrate": {"formula": "Cu", "space_group": "Fm-3m", "lattice_lengths_A": [3.569, 3.569, 3.569], "face": "(100)", "cells_in_the_ending": 1, "outer_planes_before_relaxing": "Cu, Cu at 1.8 Å", "bare_work_function_eV": 4.6}, "film": {"formula": "NbIr", "space_group": "P4/mmm", "lattice_lengths_A": [2.853, 2.853, 3.857], "face": "(110)", "cells_in_the_ending": 1, "outer_planes_before_relaxing": "NbIr, NbIr at 2.0 Å", "on_the_relaxed_bare_face": "each element's outermost atom lies at a depth of 0.0 Å for Nb and 0.1 Å for Ir", "note": "The lattice lengths are the unstrained crystal's, and the bare levels the strained film's.", "bare_work_function_eV": 4.67}, "fit": "2 cells of NbIr(110) on 5 of Cu(100), with [1-1-1] along [01-3], in 31.9 Å² and 59 atoms; the film is strained by +3.5% and −1.1% in the plane and −1.4% along its normal", "values": {"work_of_separation_J_per_m2": 3.98, "shortest_distance_across_A": 2.49, "contact_potential_eV": 0.07}, "standard_errors": {}, "definitions": {"work_of_separation_J_per_m2": "The energy to part the interface into two relaxed slabs, with the film still strained.", "shortest_distance_across_A": "The shortest distance between an atom of the substrate and one of the film.", "contact_potential_eV": "The film's work function less the substrate's, on the bare faces that join."}, "search": ["the learned potential PET-MAD, with D3's dispersion, relaxed 32 placings, and has a work of separation of 4.46 J/m² for this one", "NbIr ends, before relaxing and in one cell of its face, in NbIr, NbIr at 2.0 Å", "NbIr's (110) is (100) on the fcc-like axes that are often used for it"], "other_endings": [], "bonding": "shortest distance across 2.49 Å (Ir–Cu, the film's atom first); contacts within 1.17 times their covalent radii and 0.7 Å of both atoms' shortest: Ir–Cu 25.1 per nm² at 2.49–3.15 Å, Nb–Cu 18.8 per nm² at 2.53–2.80 Å", "structure": {"cell_A": [[2.524, 5.048, 0.0], [-5.048, 2.524, 0.0], [0.0, 0.0, 35.84]], "symbols": "Cu Cu Cu Cu Cu Cu Cu Cu Cu Cu Cu Cu Cu Cu Cu Cu Cu Cu Cu Cu Cu Cu Cu Cu Cu Cu Cu Cu Cu Cu Cu Cu Cu Cu Cu Nb Ir Nb Ir Nb Ir Nb Ir Nb Ir Nb Ir Nb Ir Nb Ir Nb Ir Nb Ir Nb Ir Nb Ir", "substrate_atoms": 35, "positions_from_the_learned_potential_A": [[-2.52, 2.52, 6.59], [-1.26, 3.78, 8.3], [-2.52, 2.52, 10.08], [-1.26, 3.79, 11.83], [-2.52, 2.52, 13.56], [-1.28, 3.75, 15.32], [-2.53, 2.52, 17.26], [-2.52, 5.05, 6.59], [-1.26, 6.31, 8.3], [-2.52, 5.05, 10.08], [-1.26, 6.31, 11.83], [-2.52, 5.06, 13.59], [-1.24, 6.34, 15.33], [-2.45, 5.1, 17.08], [-2.52, 7.57, 6.59], [-3.79, 3.78, 8.3], [-5.05, 2.52, 10.08], [-3.79, 3.79, 11.83], [-0.0, 0.01, 13.59], [-3.75, 3.78, 15.34], [-0.05, 0.05, 17.06], [0.0, 2.52, 6.59], [1.26, 3.78, 8.3], [0.0, 2.52, 10.08], [1.26, 3.79, 11.83], [0.0, 2.51, 13.59], [1.26, 3.78, 15.33], [0.04, 2.47, 17.06], [0.0, 5.05, 6.59], [-1.26, 1.26, 8.3], [0.0, 5.05, 10.08], [-1.26, 1.26, 11.83], [-0.0, 5.04, 13.59], [-1.29, 1.26, 15.34], [-0.06, 4.99, 17.07], [-0.09, 1.53, 29.25], [1.27, 3.75, 29.16], [0.65, 5.61, 27.25], [-1.89, 6.92, 27.24], [-0.02, 1.28, 25.24], [1.25, 3.78, 25.23], [0.69, 5.69, 23.25], [-1.89, 6.89, 23.23], [-0.01, 1.26, 21.29], [1.26, 3.78, 21.13], [-1.56, 0.78, 19.22], [-1.71, 6.63, 19.19], [-1.35, 5.31, 29.25], [-2.51, 2.49, 29.16], [-3.14, 4.35, 27.25], [-0.63, 3.13, 27.24], [-1.28, 5.07, 25.24], [-2.53, 2.52, 25.23], [-3.23, 4.39, 23.25], [-0.65, 3.2, 23.23], [-1.26, 5.05, 21.3], [-2.53, 2.53, 21.22], [-3.5, 4.28, 19.22], [-0.82, 3.47, 19.19]], "relaxed_positions_A": [[-2.52, 2.52, 6.59], [-1.26, 3.78, 8.3], [-2.52, 2.52, 10.08], [-1.26, 3.79, 11.83], [-2.52, 2.52, 13.59], [-1.29, 3.76, 15.37], [-2.52, 2.52, 17.3], [-2.52, 5.05, 6.59], [-1.26, 6.31, 8.3], [-2.52, 5.05, 10.08], [-1.26, 6.31, 11.83], [-2.52, 5.06, 13.62], [-1.24, 6.34, 15.37], [-2.46, 5.12, 17.14], [-2.52, 7.57, 6.59], [-3.79, 3.78, 8.3], [-5.05, 2.52, 10.08], [-3.79, 3.79, 11.83], [0.0, 0.0, 13.62], [-3.76, 3.79, 15.39], [-0.04, 0.04, 17.12], [0.0, 2.52, 6.59], [1.26, 3.78, 8.3], [0.0, 2.52, 10.08], [1.26, 3.79, 11.83], [-0.0, 2.52, 13.62], [1.26, 3.78, 15.39], [0.04, 2.48, 17.13], [0.0, 5.05, 6.59], [-1.26, 1.26, 8.3], [0.0, 5.05, 10.08], [-1.26, 1.26, 11.83], [-0.0, 5.04, 13.62], [-1.29, 1.26, 15.39], [-0.07, 4.98, 17.13], [-0.08, 1.53, 29.29], [1.28, 3.75, 29.19], [0.65, 5.61, 27.28], [-1.88, 6.91, 27.27], [-0.01, 1.28, 25.27], [1.26, 3.78, 25.26], [0.71, 5.68, 23.28], [-1.89, 6.91, 23.27], [-0.01, 1.28, 21.31], [1.27, 3.78, 21.18], [-1.61, 0.78, 19.3], [-1.72, 6.63, 19.24], [-1.35, 5.31, 29.29], [-2.51, 2.49, 29.19], [-3.13, 4.35, 27.28], [-0.62, 3.13, 27.27], [-1.27, 5.07, 25.27], [-2.53, 2.52, 25.26], [-3.23, 4.39, 23.28], [-0.65, 3.2, 23.27], [-1.27, 5.06, 21.37], [-2.53, 2.52, 21.27], [-3.44, 4.24, 19.3], [-0.83, 3.49, 19.24]], "largest_force_eV_per_A": 0.045}, "run_times": ["structure search with the learned potential PET-MAD and D3 (59 atoms): 80 s on 16 vCPUs (Intel Xeon).", "r²SCAN+rVV10 relaxation of a slab in our DFT code, 3 runs (24 to 59 atoms): 56 to 192 s each on 16 vCPUs (AMD EPYC, Intel Xeon).", "r²SCAN+rVV10 single point of a slab in our DFT code, 3 runs (24 to 59 atoms): 26 to 177 s each on 16 vCPUs (AMD EPYC, Intel Xeon)."]}